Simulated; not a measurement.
{"formula": "Sr2PtAu3Ge4", "space_group": "P-4m2", "property": "plasma frequency and Fermi velocity", "method": {"name": "r²SCAN", "program": "The DFT code and BoltzTraP2 26.3.1", "known_error": "In our tests on 28 metals, its plasma frequencies missed the measured ones by 13% in the median and were mostly too high, most of all in the magnets Fe and FeSn, at 1.7 and 2.6 times the measured."}, "notes": ["BoltzTraP2 interpolated the bands from 1560 irreducible k-points. The sums over the Fermi surface are at 300 K, without spin–orbit coupling. The plasma frequency is Drude's, unscreened. All electrons are taken to have one mean free path λ, which isn't calculated. Correlations that make electrons heavier are left out."], "structure": {"cell": {"a": 4.5, "c": 10.427}, "sites": [["Sr", "2g", 0, 0.5, 0.247], ["Pt", "1a", 0, 0, 0], ["Au", "1b", 0.5, 0.5, 0], ["Au", "2g", 0, 0.5, 0.6329], ["Ge", "1c", 0.5, 0.5, 0.5], ["Ge", "1d", 0, 0, 0.5], ["Ge", "2g", 0, 0.5, 0.8789]], "relaxed_in": "r²SCAN", "starting_structure": "a calculated one from the Alexandria database"}, "values": {"plasma_frequency_eV": 5.04, "rms_fermi_velocity_1e5_m_per_s": 6.72, "resistivity_times_mean_free_path_1e-16_ohm_m2": 14.0, "lowest_plasma_frequency_eV": 3.37, "highest_plasma_frequency_eV": 5.7, "resistivity_times_mean_free_path_along_best_axis_1e-16_ohm_m2": 10.9, "resistivity_times_mean_free_path_along_worst_axis_1e-16_ohm_m2": 32.7}, "ground_state": {"method": "r²SCAN", "program": "dft", "energy_above_hull_meV_per_atom": 36, "magnetic_order": "none"}, "notes_on_the_results": {"notes": ["The plasma frequency is 5.70 eV in the ab plane and 3.37 along c, with a root mean square of 5.04. On their own k-mesh, these sums have 0.46 states per eV and atom at the Fermi level.", "The resistivity times λ is 10.9 × 10⁻¹⁶ Ω m² in the ab plane and 32.7 along c, with a harmonic mean of 14.0."]}, "run_times": {"this_property": ["r²SCAN single point with band energies (10 atoms, 216 k-points, bands at 50 k-points): 30 s on 4 vCPUs (AMD EPYC).", "r²SCAN single point with band energies, 9 runs (10 atoms, 216 k-points): from 17 s (bands at 105 k-points) to 41 s (bands at 780 k-points) on 16 vCPUs (AMD EPYC), summing to 5.0 min.", "BoltzTraP2, band interpolation and Boltzmann transport, 5 runs (10 atoms): from 8 s (6 bands, 252 irreducible k-points) to 20 s (6 bands, 1,560 irreducible k-points) on 4 vCPUs (AMD EPYC), summing to 62 s.", "Together these used 85 vCPU-minutes."]}}